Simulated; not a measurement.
{"formula": "MgRh4Sn6", "space_group": "I-42m", "property": "optical response and colour of a metal", "method": {"name": "r²SCAN", "program": "dft", "known_error": "In our tests on 21 metals, its reflectance near 633 nm missed the measured one by 4 percentage points in the median, but by 19 to 28 in copper, TiN and AuAl₂, and in an earlier test by 38 in VN."}, "notes": ["The spectrum is that of independent particles, without local fields or spin–orbit coupling. The free electrons' damping isn't calculated, but taken as 0.1 eV. The transitions between bands are smeared by 0.1 eV, and their lifetimes, which would smooth peaks and dips, are left out.", "A reflectance is a flat surface's at normal incidence, and the colour is that of its mirror reflection in daylight. They and ε are means over polarisations. The film is free-standing and has that mean ε, and the sunlight is AM1.5G. The sphere is far smaller than the wavelength, and a value for a range is a mean over photon energy.", "The lowest plasmon is taken as the first energy at which ε₁ rises through zero with an ε₂ under 2, or under 5 if that zero is sharp. The strongest peak of energy loss can lie far higher. Over 8 eV ε₁ often grazes zero, so the plasmon can be many eV wide, and another zero could have counted. Its energy hasn't been tested against measurement."], "values": {"unscreened_plasma_energy_of_free_electrons_eV": 2.98, "least_unscreened_plasma_energy_over_polarisations_eV": 2.2, "polarisation_of_plasmon_and_onset": "across c", "lowest_plasmon_eV": 14.98, "interband_onset_eV": null, "reflectance_percent": {"450 nm": 49, "550 nm": 48, "633 nm": 45, "650 nm": 44}, "permittivity_at_633_nm": {"ε1": 11, "ε2": 16}, "interband_ε2": {"0.5 eV": 32, "0.75 eV": 26, "1 eV": 17, "1.25 eV": 13, "1.5 eV": 15, "2 eV": 16, "3 eV": 19, "5 eV": 10}, "colour_CIELAB": {"L*": 74, "a*": -2, "b*": -2, "C*": 3}, "sunlight_absorbed_by_an_opaque_piece_percent": 52, "daylight_through_a_10_nm_film_percent": 23, "width_of_hyperbolic_range_eV": 0.0, "absorption_of_a_small_sphere_in_water_um2_per_um3": {"400 to 700 nm": 10, "700 to 1350 nm": 5.4}, "mean_interband_ε2_from_800_to_2500_nm": 19}, "structure": {"cell": {"a": 6.861, "c": 9.717}, "sites": [["Mg", "2a", 0, 0, 0], ["Rh", "8i", 0.1866, 0.1866, 0.4238], ["Sn", "4c", 0, 0.5, 0], ["Sn", "8i", 0.1613, 0.1613, 0.7065]], "relaxed_in": "r²SCAN", "starting_structure": "a calculated one from the Alexandria database"}, "ground_state": {"method": "r²SCAN", "program": "dft", "energy_above_hull_meV_per_atom": 9, "magnetic_order": "none"}, "notes_on_the_results": {"notes": ["The free electrons' plasma energy is 2.98 eV (3.3 across c and 2.2 along c). The plasmon is given for light polarised across c, where the crystal conducts best. That polarisation's ε₁ first rises through zero at 0.94 eV, but with an ε₂ of 18 that is too damped to count as a plasmon. The lowest zero that is sharp, or has little loss, is the plasmon at 14.98 eV.", "Up to 8 eV, the mean ε₂ of the transitions between bands has a local peak of 20 at 2.4 eV. For light polarised across c, the ε₂ of the transitions between bands is already over 1 at 0.3 eV, the lowest energy that is looked at, so no onset is given. A clear window, in which it stays under 1 just above the plasmon, is looked for only where the plasmon lies under 5 eV.", "At 633 nm, depending on the polarisation, it reflects 46% across c and 42% along c, a contrast of 4 points.", "The absorption of a small sphere of it in water has no strong, clear peak between 0.5 and 5 eV, but rises to 51 μm² per μm³ by 5 eV. The sphere's plasmon needs ε₁ near −3.5 and a small ε₂.", "From 0.33 eV to 0.93 eV, ε₁ is negative for one polarisation and positive for another, and that is the widest of several such stretches. But to count as hyperbolic it has to be larger in size than ε₂ in both, and no such range is 0.05 eV wide. Within that stretch it comes nearest at 0.39 eV, where ε is −39 + 68i across c and 12 + 21i along c."]}, "run_times": {"this_property": ["r²SCAN single point with independent-particle optics (11 atoms, 7×7×7 k-mesh, 169 bands, k·p interpolation between the k-points): 3.0 min on 4 vCPUs (AMD EPYC)."]}}